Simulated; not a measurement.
{"formula": "La3Pt2Zn4", "space_group": "C2/m", "property": "electric field gradients and quadrupole couplings", "method": {"name": "r²SCAN", "program": "dft", "known_error": "These runs use's own PAW data, which differ from the ground state's."}, "notes": ["The gradients are for atoms at rest. Vzz is the tensor's principal value of largest size. A coupling is the size of eQVzz/h, for the isotope's tabulated quadrupole moment Q (Stone, IAEA, INDC(NDS)-0833, 2021). A site's number counts its element's sites in the structure's order.", "Spin–orbit coupling is left out, which can move the gradients at and beside Pt. In our tests it moved some heavy elements' by next to nothing, and Bi's in Bi₂Se₃ by over half.", "We haven't compared a gradient at Pt with measurement, so the known error doesn't cover it."], "caution": "Some of these results are doubtful; see the notes after them.", "values": {"sites": {"La1": {"Vzz_1e21_V_per_m2": 3.77, "asymmetry": 0.41, "isotope": "139La", "quadrupole_coupling_size_MHz": 18.8, "highest_NQR_line_MHz": 3.95}, "La2": {"Vzz_1e21_V_per_m2": -3.23, "asymmetry": 0.38, "isotope": "139La", "quadrupole_coupling_size_MHz": 16.1, "highest_NQR_line_MHz": 3.39}, "Pt": {"Vzz_1e21_V_per_m2": 33.1, "asymmetry": 0.35, "Vzz_axis": "at 88° to its shortest bond (to Zn)"}, "Zn1": {"Vzz_1e21_V_per_m2": 9.36, "asymmetry": 0.13, "isotope": "67Zn", "quadrupole_coupling_size_MHz": 27.6, "highest_NQR_line_MHz": 8.26}, "Zn2": {"Vzz_1e21_V_per_m2": 9.46, "asymmetry": 0.13, "isotope": "67Zn", "quadrupole_coupling_size_MHz": 27.9, "highest_NQR_line_MHz": 8.34}}}, "structure": {"cell": {"a": 11.195, "b": 4.43, "c": 8.65, "beta": 109.74}, "sites": [["La", "2a", 0, 0, 0], ["La", "4i", 0.3227, 0, 0.3449], ["Pt", "4i", 0.3925, 0, 0.7271], ["Zn", "4i", 0.0409, 0, 0.3786], ["Zn", "4i", 0.2763, 0, 0.945]], "relaxed_in": "r²SCAN", "starting_structure": "a calculated one from the Alexandria database"}, "ground_state": {"method": "r²SCAN", "program": "dft", "energy_above_hull_meV_per_atom": 18, "magnetic_order": "none"}, "notes_on_the_results": {"notes": ["By Löwdin's projections in the DFT code, Pt's d orbitals hold 9.12 electrons, and dxy + dx²−y² − (dxz + dyz)/2 − dz² is −0.01, with z along the axis of Vzz. These counts move charge from anions to cations, so they compare only between sites with like neighbours, and to about 0.03 electron. A positive imbalance makes Vzz more positive, but uneven p orbitals, which aren't counted, often outweigh it.", "The gradient at Pt is what is left of large parts that cancel.", "At La1, La2, Zn1 and Zn2, a coarser mesh of k-points may change the gradient by up to a quarter, or by 0.04 × 10²¹ V/m² where it is small."]}, "run_times": {"this_property": ["r²SCAN single point with electric field gradients (9 atoms, 2,304 k-points): 2.0 min on 16 vCPUs (Intel Xeon).", "r²SCAN single point with electric field gradients on a coarser k-mesh as a check (9 atoms, 972 k-points): 5.3 min on 4 vCPUs (Intel Xeon).", "r²SCAN single point (9 atoms, 480 k-points): 24 s on 16 vCPUs (AMD EPYC).", "Together these used 60 vCPU-minutes."]}}